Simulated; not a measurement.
{"formula": "BaCaAu4Sn2", "space_group": "R-3m", "property": "orbital make-up of the electronic states", "method": {"name": "r²SCAN, with Löwdin's projections of the states", "program": "our DFT code", "known_error": "In our tests on 61 crystals, our DFT code and VASP agreed within 0.05 eV on a centre and 1 point on a share nine times in ten, but another choice of orbitals often changes a share by 10 to 60% of itself, and typically moves a centre by 0.1 eV, or by 0.3 for an early metal's d and 0.7 for a metal's p."}, "notes": ["Our DFT code projects the states on free atoms' orbitals, made orthogonal by Löwdin's method, and our own script averages over energy, so counts and shares are approximate.", "A shell's centre is the mean energy of the middle 80% of its filled states, over all its element's atoms, and its marks are the means around their 10% and 90% points. Its count includes its share of the bonds, so a formally empty shell has one too.", "Energies are from the Fermi level, and states are counted down to −12 eV, or −17 for Ba 5p, Sn 5s and Sn 5p. A shell may have gaps between its marks, so its centre is a mean and needn't be a level. Weight in a distant band can pull a mark far out, and the centre too.", "Densities of states are of both spins, and are converged to about 5%, except beside narrow peaks and in dips. Those at the Fermi level are averaged over about 0.1 eV, so beside a steep edge they take in its tail.", "The rest of the states lies in shells that aren't named, such as most elements' outer s, or in no orbital, as between the atoms. Most metals' empty p shells aren't projected on, so their neighbours' counts and shares take in part of that weight.", "The empty d shells of Ba and Ca are projected on for the shares, and not for the counts.", "The d shells of Ba and Ca are wide enough to take in part of the neighbours' states, so their weight at the Fermi level can be too high.", "These states are calculated without spin–orbit coupling, which would split Au 5d, Ba 5p and Sn 5p."], "caution": "The crystal's structure or ground state is in some doubt; see the notes after the results.", "structure": {"cell": {"a": 4.893, "c": 28.476}, "sites": [["Ba", "3a", 0, 0, 0], ["Ca", "3b", 0, 0, 0.5], ["Au", "6c", 0, 0, 0.1328], ["Au", "6c", 0, 0, 0.3985], ["Sn", "6c", 0, 0, 0.2399]], "relaxed_in": "r²SCAN", "starting_structure": "a calculated one from the Alexandria database"}, "values": {"filled_shells": {"Ba 5p": {"electrons_per_atom": 6.0, "centre_eV": -13.64, "lower_mark_eV": -13.7, "upper_mark_eV": -13.4}, "Au 5d": {"electrons_per_atom": 9.8, "centre_eV": -4.54, "lower_mark_eV": -5.4, "upper_mark_eV": -3.5}, "Sn 5s": {"electrons_per_atom": 1.7, "centre_eV": -7.13, "lower_mark_eV": -8.9, "upper_mark_eV": -1.8}, "Sn 5p": {"electrons_per_atom": 3.2, "centre_eV": -2.95, "lower_mark_eV": -5.8, "upper_mark_eV": -0.4}}, "states_at_the_fermi_level_per_eV_per_atom": 0.43, "mean_states_per_eV_per_atom_in_ranges_from_the_fermi_level": {"−1.5 to 0 eV": 0.39, "−0.3 to 0 eV": 0.37, "0 to 0.3 eV": 0.39, "0 to 1.5 eV": 0.39}, "shares_at_the_fermi_level_percent": {"Sn 5p": 40, "Ba 5d": 18, "Au 5d": 10, "Ca 3d": 9, "Sn 5s": 2, "the rest": 21}, "states_at_the_fermi_level_per_eV_per_atom_of_its_element": {"Ba 5d": 0.61, "Ca 3d": 0.29, "Au 5d": 0.086, "Sn 5s": 0.038, "Sn 5p": 0.69}}, "ground_state": {"method": "r²SCAN", "program": "our DFT code", "energy_above_hull_meV_per_atom": 110, "magnetic_order": "none"}, "notes_on_the_results": {"notes": ["Within 1.5 eV of the Fermi level the density of states, per eV and atom and averaged over about 0.1 eV, is highest (0.49) at +1.00 eV. Within 1.5 eV of the Fermi level it is lowest (0.31) at the lower end of that range.", "The remaining notes are on the crystal's structure and ground state.", "Started from a learned potential's guess instead, DFT relaxes the crystal into another form, with space group R-3m and 25.35 Å³ per atom, which is 7 meV per atom lower, and which the energy above the hull doesn't count."]}, "run_times": {"this_property": ["Our DFT code, r²SCAN single point with density of states, 2 runs (8 atoms, 9×9×9 k-mesh, 16×16×16 k-mesh for the density of states): 33 to 39 s each on 16 vCPUs (AMD EPYC).", "Of these, the runs added for the analysis of the shells (methods run: r²SCAN) used 10 vCPU-minutes.", "Of these, the runs added for the analysis of the Fermi level (methods run: r²SCAN) used 8.8 vCPU-minutes.", "A calculation may also rest on runs that weren't added for it."]}}